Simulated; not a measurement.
{"formula": "InMoO4", "space_group": "C2/c", "property": "altermagnetism and spin splitting", "method": {"name": "r²SCAN+U (U = 2.7 eV on Mo)", "program": "dft", "known_error": "Its classing of a given order agreed with a second analysis for all 137 antiferromagnets in our tests, so it is as sure as the calculated order and structure."}, "notes": ["The remaining notes are on the crystal's structure and ground state.", "The gap in r²SCAN+U may be too narrow, but a U on Mo or W can also open a gap in a crystal that is really a metal.", "r²SCAN+U can choose the wrong magnetic order, or give one to a crystal that really has none.", "A U can give moments to a compound with one d electron that really has none, as it does the metal SrVO₃, and VO₂, whose ions really pair."], "caution": "The crystal's structure or ground state is in some doubt; see the notes after the results.", "values": {"is_altermagnet": false, "largest_spin_moment_within_a_sphere_μB": 0.5}, "structure": {"cell": {"a": 6.893, "b": 10.992, "c": 4.949, "beta": 132.54}, "sites": [["In", "4e", 0, 0.1381, 0.25], ["Mo", "4e", 0, 0.6011, 0.25], ["O", "8f", 0.1663, 0.2959, 0.6614], ["O", "8f", 0.2427, 0.4642, 0.2308]], "relaxed_in": "r²SCAN+U (U = 2.7 eV on Mo)", "starting_structure": "a calculated one from the Alexandria database"}, "ground_state": {"method": "r²SCAN+U", "program": "dft", "energy_above_hull_meV_per_atom": 42, "magnetic_order": "antiferromagnetic"}, "notes_on_the_results": {"notes": ["In the calculated order, spins are parallel out to 3.33 Å, and opposed in all of the Mo–Mo pairs at 4.15 Å and in none at 4.95 Å. The real crystal's pattern can be another.", "It isn't an altermagnet, since a translation takes one spin's atoms to the other's, which makes the two spins' bands the same at every k-point. None of the orders that were searched is one.", "The remaining notes are on the crystal's structure and ground state.", "Another structure of this formula, one from Alexandria in space group Cmmm, lies 33 meV per atom below the crystal.", "A U works against bonds between atoms of Mo or W, and favours moments in their place. In this crystal, atoms of Mo or W have moments, and their polyhedra share edges or faces. Not all such neighbours really bond. But if these do, their moments, their couplings and the gap may be false, and a form with shorter bonds may be more stable. An oxide may also seem much more stable than it is: of 36 with such moments, the U lowered the energy above the hull in 28, and by over 100 meV per atom in 11."]}}